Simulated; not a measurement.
{"formula": "CsRb2GaO3", "space_group": "C2/m", "property": "Bader charges", "method": {"name": "r²SCAN, with Bader's analysis of the density", "program": "our DFT code", "known_error": "In our tests on over 100 crystals, our DFT code's and VASP's mean charges of an element differed by 0.01 e in the median, and by about 0.3 e at most, in perchlorates, where our DFT code's match a calculation with all the electrons."}, "notes": ["A Bader charge is not an oxidation state: in a salt it's usually smaller, and in an alloy it also counts how the atoms share the space.", "Our own script averages the atoms' charges, and gives any maximum of the density on a bond between two like atoms of a non-metal or metalloid to those atoms.", "The remaining notes are on the crystal's structure and ground state.", "The gap in r²SCAN is typically 20 to 30% too narrow, by our tests."], "structure": {"cell": {"a": 7.437, "b": 11.837, "c": 6.921, "beta": 103.51}, "sites": [["Cs", "4g", 0, 0.193, 0], ["Rb", "4h", 0, 0.2579, 0.5], ["Rb", "4i", 0.3762, 0, 0.1595], ["Ga", "4i", 0.1662, 0, 0.6413], ["O", "4i", 0.0928, 0, 0.3549], ["O", "8j", 0.2116, 0.3722, 0.2474]], "relaxed_in": "r²SCAN", "starting_structure": "a calculated one, made by putting other elements into a structure from the Materials Project or the Crystallography Open Database and relaxing it with the learned potential PET-OMat"}, "values": {"mean_charges_e": {"Cs": 0.81, "Rb": 0.82, "Ga": 1.78, "O": -1.41}, "mean_basin_volumes_Å3": {"Cs": 32.9, "Rb": 25.5, "Ga": 9.8, "O": 18.1}}, "ground_state": {"method": "r²SCAN", "program": "our DFT code", "energy_above_hull_meV_per_atom": 0, "magnetic_order": "none"}, "run_times": {"this_property": ["Our DFT code, r²SCAN single point with Bader charges (14 atoms, 150 k-points): 11 s on 16 vCPUs (Intel Xeon)."]}}